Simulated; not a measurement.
{"formula": "Ba3Ag2", "space_group": "I4/mmm", "property": "plasma frequency and Fermi velocity", "method": {"name": "r²SCAN+rVV10", "program": "The DFT code and BoltzTraP2 26.3.1", "known_error": "In our tests on 28 metals, its plasma frequencies missed the measured ones by 13% in the median and were mostly too high, most of all in the magnets Fe and FeSn, at 1.7 and 2.6 times the measured."}, "notes": ["BoltzTraP2 interpolated the bands from 273 irreducible k-points. The sums over the Fermi surface are at 300 K, without spin–orbit coupling. The plasma frequency is Drude's, unscreened. All electrons are taken to have one mean free path λ, which isn't calculated. Correlations that make electrons heavier are left out."], "values": {"plasma_frequency_eV": 3.42, "rms_fermi_velocity_1e5_m_per_s": 4.21, "resistivity_times_mean_free_path_1e-16_ohm_m2": 19.4, "lowest_plasma_frequency_eV": 3.23, "highest_plasma_frequency_eV": 3.51, "resistivity_times_mean_free_path_along_best_axis_1e-16_ohm_m2": 18.2, "resistivity_times_mean_free_path_along_worst_axis_1e-16_ohm_m2": 22.3}, "structure": {"cell": {"a": 4.081, "c": 23.189}, "sites": [["Ba", "2a", 0, 0, 0], ["Ba", "4e", 0, 0, 0.1701], ["Ag", "4e", 0, 0, 0.412]], "relaxed_in": "r²SCAN+rVV10", "starting_structure": "a calculated one from the Alexandria database"}, "ground_state": {"method": "r²SCAN+rVV10", "program": "dft", "energy_above_hull_meV_per_atom": 16, "magnetic_order": "none"}, "notes_on_the_results": {"notes": ["The plasma frequency is 3.51 eV in the ab plane and 3.23 along c, with a root mean square of 3.42. On their own k-mesh, these sums have 0.97 states per eV and atom at the Fermi level.", "The resistivity times λ is 18.2 × 10⁻¹⁶ Ω m² in the ab plane and 22.3 along c, with a harmonic mean of 19.4.", "The remaining notes are on the crystal's structure and ground state.", "Another structure of this formula, one from the Materials Project in space group R-3, lies 10 meV per atom below the crystal."]}, "run_times": {"this_property": ["r²SCAN+rVV10 single point with band energies, 2 runs (5 atoms, 256 k-points): 12 s (bands at 51 k-points) and 18 s (bands at 106 k-points) on 4 vCPUs (AMD EPYC).", "r²SCAN+rVV10 single point with band energies, 3 runs (5 atoms, 256 k-points): from 12 s (bands at 273 k-points) to 14 s (bands at 320 k-points) on 16 vCPUs (AMD EPYC), summing to 39 s.", "BoltzTraP2, band interpolation and Boltzmann transport, 3 runs (5 atoms, 5 bands): from 3 s (106 irreducible k-points) to 4 s (51 irreducible k-points) on 4 vCPUs (AMD EPYC), summing to 10 s.", "Together these used 13 vCPU-minutes."]}}